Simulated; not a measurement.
{"what": "Modifying a surface, as before an etch: added HBr, on a rearranged form of bare monoclinic ZrO₂(001)", "coverage": "3 HBr molecules in the cell, which is 2.8 per nm², or 3/4 for each (1×1) cell of the unreconstructed face", "series": "The coverage changes, through 1, 3, 6, 9 and 12 in the cell.", "method": "Plane-wave PAW DFT in our DFT code, with a smooth cutoff centred on 570 eV, a Γ-centred 2×2 mesh, a dipole correction, and Gaussian smearing of 0.02 eV, extrapolated to zero. Slabs and gases were relaxed in r²SCAN+rVV10. RPBE, rev-vdW-DF2 and HSE06 are single points on the r²SCAN+rVV10 structures and lattice, and of those only rev-vdW-DF2 has dispersion. The cell keeps the untreated lattice, so a modified layer can be strained. Energies have no zero-point, thermal or spin–orbit terms, and none is a barrier. Each slab's energy had a search for lower electronic states, spin-polarised ones included (a lighter one in HSE06). Each gas is the lowest of a few shapes, in each functional's own lowest spin, which needn't be the measured ground state.", "starting_surface": "Zr₃₂O₆₄, over 107.3 Å². The slab was cut from the bulk crystal, with 4 trilayers, of which the lowest is held. Its back is bare and relaxed. All that, and any count in its name, describes the surface as it was first made. A further search with nothing added, on learned potentials and then in DFT, found a rearranged form, which is the start here. Its energy against the first, in eV a cell, is -0.31 in r²SCAN+rVV10, -0.10 in RPBE and -0.19 in rev-vdW-DF2. Back bonds broken: 2 Zr–O. New ones: 2 Zr–O. A real surface needn't have this form.", "search": "Basin hopping with short anneals, on the learned potentials PET-MAD-XS and PET-MAD-S (1.6), which have no spin, tried 5,816 structures, with the added atoms on the surface, in its bonds and beneath it. From the lowest, 200 more were tried on another learned potential. The lowest from a search that began on the surface as it was first made was a start and a candidate too. The lowest structures on like materials and with other added elements were also tried here, first on a learned potential. The surface's own atoms could move, but none was added or lost. A structure didn't count if a molecule had come off (but for a hydride that hydrogen bonds hold), if two like added atoms had bonded, if one lay among the held atoms, or if it stood over 6 Å above the starting top. DFT calculated 22 of them and relaxed 18, with PET-MAD-S choosing the optimiser's steps. The lowest in this cell needn't be the real surface's form, nor one that it can reach.", "known_errors": "This surface's values haven't been checked against measurements. On elemental metals, r²SCAN+rVV10 overbound 14 measured adatoms by a mean 12% of their bonds (0.41 eV), and RPBE erred by 5%. Against nine measured enthalpies of reactions among main-group gases, the bare electronic energies were off by a mean 2% (0.16 eV) in r²SCAN+rVV10, 8% in RPBE, 5% in rev-vdW-DF2 and 2% in HSE06. Against four of tungsten's fluorides, which also lack spin–orbit coupling, r²SCAN+rVV10 overbound by a mean 7% (0.9 eV). Removal energies haven't been checked against measurements, and aren't etch rates. They can jump by several eV between coverages, with how well the hole heals. Of about 1,600 whose remaining atoms another calculation also reached, a fifth were over 10% lower with the rest in its lowest known form. RPBE's removal energies can be far below the others'. In one test each on Si, TiN and HfO₂, relaxing the slabs in RPBE at its own volume raised them by 1, 5 and 19% (up to 0.65 eV), which closed under a fifth of that difference. A second search, twice as hard and from another seed, ended over 0.05 eV a cell above or below the first in 3 of 78 plain overlayers, and in 33 of 76 rebuilt layers. Those 33 differed by a median 3% of the mean reaction energy (0.04 eV), and four by over 10%. On the same structures and one k-point, VASP differed from our DFT code by a mean 0.7% in both 173 reaction energies (0.01 eV) and 100 removal energies (0.03 eV). Lower structures can still have been missed. A rebuilt layer's shift of levels depends on the structure that its search ended in, which all the methods share. In 76 such layers a second search moved it by a mean 22% (0.24 eV) in r²SCAN+rVV10, and by up to 2 eV, with a change of sign. It moved 78 plain overlayers' shifts by a mean 4%, and seven of those by 0.05 to 0.5 eV.", "lowest_structure_in_r²SCAN+rVV10": "Back bonds broken in the cell: 1. Added atoms that lie beneath a neighbour, other than H on N, O or a halogen: 0. Still whole: 0 of the 3 HBr. New bonds among the surface's own atoms: 1 Zr–O.", "reaction_energies_eV (negative is downhill)": [{"reaction": "HBr(g) → HBr(surface, split or whole)", "mean_from_the_starting_surface": {"r²SCAN+rVV10": -2.19, "RPBE": -1.15, "rev-vdW-DF2": -1.89, "HSE06": -1.75}, "methods_on_its_sign": "they agree", "mean_from_1_to_3_in_the_cell": {"r²SCAN+rVV10": -1.84, "RPBE": -0.81, "rev-vdW-DF2": -1.55, "HSE06": -1.42}}], "taking_off_an_atom": {"about": "The energy to take one atom of the surface into the gas, alone or with ligands from within 5 Å. PET-MAD-S ranked up to 12 unlike atoms that have enough within that reach, mostly with only their own and the nearest others, and DFT relaxed what the easiest of those left behind. That had no further search, so each value is an upper bound on its reaction's energy in this cell. A lone atom was taken from a modified site. Bonds and moves are net changes, since a like atom can drop into the hole. Only these products were tried.", "from_this_surface": [{"leaves_as": "H₂O(g)", "its_unpaired_electrons_in_r²SCAN+rVV10": 0, "energy_eV": {"r²SCAN+rVV10": 2.05, "RPBE": 1.15, "rev-vdW-DF2": 1.81, "HSE06": 1.68}, "methods_on_the_sign": "they agree", "bonds_cut": {"Zr–O": 2, "O–H": 2}, "net_bonds_gained_by_the_rest": {"Zr–O": 1}, "its_ligands": "It had none of its 2 ligands, and took 2 from other atoms.", "atoms_tried": 11, "largest_move_of_the_rest_Å": 2.79}]}, "the_modified_layer": {"about": "All in r²SCAN+rVV10, as means over each group. For the surface's own atoms, two numbers are the values before and after the modification. Bonds are judged by distance. A back bond joins two of the starting surface's atoms, other than H and terminal groups, and counts as broken once it's 25% longer or another atom has gone into it. ICOHP (more negative for a stronger covalent bond, and not a bond energy) and the bond order ICOBI come from our DFT code's own, still provisional projection, and compare only between bonds of the same elements. Bader's charges are left out where their basins are in doubt. Löwdin's depend on the projection, and show only trends.", "added_atoms": [{"atoms": "2 Br, bonded to 2 Zr", "height_over_those_Å": 1.95, "Bader_charge_e": -0.66, "Löwdin_charge_e": -0.32, "Br–Zr": {"length_Å": 2.806, "range_Å": [2.76, 2.83], "ICOHP_eV": -2.61, "ICOBI": 0.46}}, {"atoms": "1 Br, bonded to 1 Zr", "height_over_those_Å": 2.15, "Bader_charge_e": -0.65, "Löwdin_charge_e": -0.37, "Br–Zr": {"length_Å": 2.652, "ICOHP_eV": -3.62, "ICOBI": 0.67}}, {"atoms": "3 H, bonded to 1 O", "height_over_those_Å": 0.57, "Bader_charge_e": 0.62, "Löwdin_charge_e": 0.39, "H–O": {"length_Å": 0.975, "ICOHP_eV": -9.21, "ICOBI": 0.73}}], "lowest_and_highest_added_atom_over_the_starting_top_Å": [0.04, 1.33], "mean_distance_to_the_nearest_like_added_atom_Å": {"H": 3.65, "Br": 3.69}, "the_surface's_atoms": [{"atoms": "3 O, bonded to 1 H of the added atoms", "rise_Å": 0.12, "Bader_charge_e": [-1.25, -1.31], "change_of_Löwdin_charge_e": -0.03, "back_bonds_an_atom": {"before": 2.0, "kept": 2.0}, "kept_back_bonds": {"to": "Zr", "length_Å": [1.987, 2.156], "ICOHP_eV": [-6.4, -4.06], "ICOBI": [0.924, 0.528]}}, {"atoms": "5 Zr, bonded to 1 Br of the added atoms", "rise_Å": 0.03, "Bader_charge_e": [2.61, 2.61], "change_of_Löwdin_charge_e": -0.04, "back_bonds_an_atom": {"before": 5.4, "kept": 5.2, "broken": 0.2}, "kept_back_bonds": {"to": "O", "length_Å": [2.102, 2.13], "ICOHP_eV": [-4.83, -4.52], "ICOBI": [0.662, 0.615]}}], "broken_back_bonds_in_the_cell": 1}, "levels_eV": {"about": "The edges are the highest filled and lowest empty levels on the mesh, from the vacuum over the top face. The whole slab's are often states of its untreated back, so the upper half's take only levels with a third or more of their weight above about the starting slab's middle, and can jump by 1 eV or more as a level crosses that share. They are a thin slab's, which may be surface states, and aren't the bulk's ionisation energy or electron affinity.", "edges": {"r²SCAN+rVV10": {"before": {"whole_slab": [-7.68, -3.7], "upper_half": [-8.02, -3.51]}, "after": {"whole_slab": [-7.35, -3.81], "upper_half": [-7.35, -3.56]}}, "HSE06": {"before": {"whole_slab": [-8.43, -3.37], "upper_half": [-8.76, -3.16]}, "after": {"whole_slab": [-7.86, -3.46], "upper_half": [-7.86, -3.18]}}}, "rise_of_the_vacuum_level_over_the_held_atoms'_potential": {"r²SCAN+rVV10": 0.12, "RPBE": 0.14, "rev-vdW-DF2": 0.06, "HSE06": 0.1}}, "other_structures": {"others_that_r²SCAN+rVV10_relaxed_to_within_0.01_to_0.2_eV_a_cell": 3, "some_with_other_sites_or_bonds (which needn't be the next lowest)": [{"r²SCAN+rVV10_energy_above_this_one_eV_a_cell": 0.13, "added_atoms": "3 H bonded to 1 O; 2 Br bonded to 2 Zr; 1 Br bonded to 1 Zr. Broken bonds of the surface's own: 0."}]}, "structure": {"about": "Relaxed in r²SCAN+rVV10, in Cartesian Å, and without its 56 deepest atoms.", "cell": [[10.255, 0.0, 0.0], [0.0, 10.464, 0.0], [0.0, 0.0, 29.0]], "added": ["Br 5.26 5.87 13.40", "H 3.33 3.53 13.08", "Br 5.46 1.91 13.05", "Br 8.44 7.32 12.76", "H 6.96 4.59 12.67", "H 1.80 0.43 12.11"], "others": ["O 3.11 3.82 12.19", "O 2.51 6.87 12.04", "O 2.50 1.12 11.98", "O 7.55 4.24 11.98", "O 8.31 1.20 11.89", "O 0.67 9.53 11.82", "O 5.48 9.31 11.73", "O 0.43 4.10 11.60", "Zr 3.73 5.62 11.25", "Zr 4.24 0.27 11.10", "Zr 9.22 5.22 11.05", "Zr 7.16 2.44 10.87", "Zr 9.47 0.04 10.85", "Zr 6.62 8.04 10.82", "Zr 1.59 8.09 10.79", "Zr 1.80 2.87 10.77", "O 0.09 6.78 10.30", "O 5.20 6.73 10.30", "O 0.37 1.50 10.15", "O 5.58 1.31 10.11", "O 3.16 9.29 9.97", "O 8.25 9.09 9.90", "O 3.24 4.12 9.76", "O 8.53 3.77 9.75", "O 7.95 6.41 9.51", "O 3.08 1.41 9.40", "O 2.77 6.64 9.39", "O 8.17 1.22 9.29", "O 6.01 3.68 9.23", "O 0.65 9.09 9.07", "O 5.89 8.89 9.01", "O 0.91 3.68 8.95", "Zr 9.44 7.60 8.53", "Zr 4.36 7.60 8.47", "Zr 4.53 2.49 8.45", "Zr 9.62 2.43 8.39", "Zr 7.21 4.94 8.20", "Zr 2.12 10.31 8.20", "Zr 7.18 10.24 8.14", "Zr 2.12 5.05 8.12"]}, "run_times": ["r²SCAN+rVV10 relaxation of the starting surface in our DFT code, with other functionals' single points, 2 runs (96 atoms): 742 to 1,550 s each on 16 vCPUs (Intel Xeon).", "r²SCAN+rVV10 relaxations of a gas in our DFT code, with other functionals' single points, 2 runs (2 to 3 atoms): 320 to 800 s each on 8 vCPUs (AMD EPYC).", "relaxations with the treatment undone, on the learned potential PET-MAD-S (1.6): 32 s on 16 vCPUs (AMD EPYC 9755).", "HSE06 single points in our DFT code, from r²SCAN+rVV10's states (96 atoms): 938 s on 32 vCPUs (Intel Xeon).", "basin hopping on the learned potentials PET-MAD-XS and PET-MAD-S (1.6), 3 runs (102 atoms): 1,134 to 1,677 s each on 16 vCPUs (AMD EPYC, Intel Xeon).", "random changes to structures, with no calculation: 7 s on 4 vCPUs (AMD EPYC).", "relaxations with a learned potential, and not DFT, 4 runs (102 atoms): 2 to 15 s each on one shared H100.", "r²SCAN+rVV10 relaxations of a coverage's candidates in our DFT code, with other functionals' single points (102 atoms): 2,614 s on 16 vCPUs (AMD EPYC).", "r²SCAN+rVV10 relaxations of the surfaces that products leave behind, in our DFT code, with other functionals' single points (99 atoms): 598 s on 16 vCPUs (AMD EPYC).", "HSE06 single points in our DFT code, from r²SCAN+rVV10's states (102 atoms): 73 s on one H100."]}